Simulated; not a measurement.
{"title": "an adsorbed IrF₅ taking F from the terrace, and leaving as IrF₆, on Ir(111) with 1 F on the cell's terrace", "sort": "a metal adatom's uptake of a ligand, and its desorption", "process": "chemical etching, by neutral molecules or atoms in a vacuum, with no ions, light or solvent", "equation": "*IrF₅ + *F → IrF₆(g)", "notation": "A star marks an atom or group that is bound to the metal, and (g) one molecule in the gas. The adatom is written with every ligand that touches it, whether or not that also touches the terrace.", "surface": "Ir(111), with one Ir adatom as *IrF₅, and 1 further F on the terrace in each cell (1.0 per nm²). A learned potential relaxed 240 arrangements, and DFT 3 of the lowest that have just those ligands on the adatom, a further F near it and a whole terrace. The lowest that kept those ligands and the terrace in DFT is used, and another form may be lower.", "series": [{"series": "A metal's adatom takes a ligand from the terrace and desorbs (the element that it takes: F; the atoms of that element that it already has: 5; its other ligands, which are O atoms: 0; the atoms of that element on the cell's terrace: 1)", "what_changes": "the metal and its face", "here": "Ir on Ir(111)"}, {"series": "A metal's adatom takes a ligand from the terrace and desorbs (the metal and its face: Ir on Ir(111); the element that it takes: F; its other ligands, which are O atoms: 0; the atoms of that element on the cell's terrace: 1)", "what_changes": "the atoms of that element that it already has", "here": 5}, {"series": "A metal's adatom takes a ligand from the terrace and desorbs (the metal and its face: Ir on Ir(111); the element that it takes: F; the atoms of that element that it already has: 5; its other ligands, which are O atoms: 0)", "what_changes": "the atoms of that element on the cell's terrace", "here": 1}], "method": {"slab": "The slab was cut from the bulk crystal, with 4 atomic layers. The lowest 2 are held at the bulk's places. For this record DFT relaxed all but the 32 held atoms of the slab's 71 (Ir₆₅F₆), in a periodic cell of 10.84 by 10.84 Å at 120° (1.02 nm²) that is 22.5 Å high.", "dft": "Plane-wave PAW DFT, with a cutoff of 570 eV (around which the plane waves fade out), a 3×3 mesh of k-points shifted from Γ by 0.5 and 0.5 of a step, Gaussian smearing of 0.2 eV and a dipole correction. Each gas is one molecule in a box, at the same cutoff. Structures were converged on r²SCAN+rVV10's own forces, to 0.03 eV/Å unless a doubt says otherwise, by our optimiser, in which a learned potential only chooses the next point. Each energy is then a single point with a search for lower electronic states, magnetic ones included. The values in rev-vdW-DF2 and RPBE are such single points on r²SCAN+rVV10's structures, and not those methods' own minima or saddles. RPBE has no dispersion term, so can put a state that dispersion binds, as it does a large adsorbed molecule, far too high.", "search": "Paths were searched with the potential PET-MAD (PET-MAD-S 1.6, learned from r²SCAN without spin), with D3(BJ) added. From 2 choices of reacting atoms it relaxed 240 poses with the bonds half made, tried to climb from 0 of them to saddles, and drove the bonds from 30 other starts, and found 15 paths, repeats included. The choices were of these sorts: with F pulled along the terrace; with F pulled off the terrace. 2 of the lowest paths were then tried in DFT. A path, or another reaction altogether, may exist. Beside those counts, a second search from 20 new starts, with another learned potential, offered DFT no further path.", "zero_point_terms": "They are harmonic, from the vibrations of 8 atoms at and around the reacting bonds, with all the others held.", "warnings": "The optimiser's points go through the program's interface for dynamics, which can warn of a trajectory's energy whenever the search jumps to an unrelated structure. A real change of electronic state at a given structure shows against its single point, and is then listed as a doubt."}, "known_errors": ["This sort of step hasn't been checked against measurements. In a related check of 14 measured bonds of H, O, Cl and I atoms to metals, r²SCAN+rVV10 overbound by a mean 12% (28% in the four with a halogen), where RPBE erred by 5%.", "In 25 such steps whose site and path were searched again, from other seeds and harder, the barrier moved by a mean 0.09 eV (16%). It fell by 0.1 to 0.2 eV in four, and rose by 0.1 to 0.5 eV in six. ", "Energies are electronic ones, extrapolated to no smearing, with no zero-point, thermal or entropy terms and no spin–orbit coupling. They hold for this slab and coverage, and the slab's size wasn't varied for this case.", "The adatom stands for one that a step edge, an ion or earlier etching has supplied, and the cost of making it isn't included. Real metals often etch through a thicker reacted layer, or as dimers and trimers, which weren't calculated.", "In tests on other adsorbates, a slab of six planes bound them more strongly than this one, by a mean 0.11 eV in r²SCAN+rVV10 (5% for CO)."], "doubts": ["The leaving molecule has an open shell, for which semilocal DFT without spin–orbit coupling is less sure. That bears only on the energies to the gas."], "reacting_bonds": {"mechanism_searched": "The adatom binds one more F, which may also stay bound to the terrace. The path ends at the adsorbed IrF₆, if that has a minimum, and the desorption is then given only as an energy.", "bonds_to_form": ["Ir65–F71"], "bonds_free_to_break_or_stay": ["Ir57–F71"]}, "outcome": "No path for this step was found, so the barrier is unknown. The search ended thus: “It reacted in another way first.” The product is the lowest that a separate search with the potential found, relaxed by DFT.", "values": [{"quantity": "barrier", "definition": "No path was found.", "eV": null}, {"quantity": "reaction energy", "definition": "The energy of the products apart less that of the surface before the step. It's negative where the step releases energy.", "eV": {"r²SCAN+rVV10": 3.41, "rev-vdW-DF2": 2.74, "RPBE": 1.06}, "agreement": "The slab's 2 methods with dispersion agree on the sign, and span 0.67 eV, or 20% of r²SCAN+rVV10's value. RPBE, without dispersion, has the same sign as r²SCAN+rVV10.", "zero_point_term_to_add_eV": {"r²SCAN+rVV10": 0.03}}, {"quantity": "reaction energy to the lowest adsorbed product found", "definition": "The energy of the lowest adsorbed product of a separate search, to which no path was calculated, less that of the surface before the step. In it the adatom is clear of the terrace, and has F at 1.86 Å (clear of the terrace), F at 1.86 Å (clear of the terrace), F at 1.87 Å (clear of the terrace), F at 1.98 Å (on 1 terrace atom), F at 1.99 Å (on 1 terrace atom) and F at 2.00 Å (on 1 terrace atom).", "eV": {"r²SCAN+rVV10": 0.69, "rev-vdW-DF2": 0.56, "RPBE": 0.03}, "agreement": "The slab's 2 methods with dispersion agree on the sign, and span 0.13 eV, or 19% of r²SCAN+rVV10's value."}, {"quantity": "desorption energy from the lowest adsorbed product found", "definition": "The energy of the products apart less that of this adsorbed product. No barrier to it was searched for.", "eV": {"r²SCAN+rVV10": 2.72, "rev-vdW-DF2": 2.18, "RPBE": 1.03}, "agreement": "The slab's 2 methods with dispersion agree on the sign, and span 0.54 eV, or 20% of r²SCAN+rVV10's value. RPBE, without dispersion, has the same sign as r²SCAN+rVV10."}], "states": {"about": "All of these are r²SCAN+rVV10's, unless a key names another method. An atom's number is its place in the cell, and a bonded neighbour is any atom within about 1.3 times the sum of the covalent radii, which at a saddle can be a mere contact. Energies count from the surface before the step, with any arriving gas far away. Atoms' moments are Hirshfeld's. Where a molecule has no bound empty level, its LUMO is a state of its box. A d band's centre is taken from 10 eV below the Fermi level to 5 eV above. The dipole is the whole cell's, and is positive where its positive end is on top.", "in_order": [{"state": "the surface before the step", "is": "a minimum", "energy_eV": 0.0, "lengths_Å": {"Ir65–F71": 3.74, "Ir57–F71": 1.93}, "bonded_neighbours_Å": {"Ir57": "F71 1.93, 9 Ir at 2.67 to 2.77", "Ir65": "F66 1.90, F67 1.97, F68 1.98, F69 2.01, F70 2.01, Ir52 2.58, Ir53 2.60", "F71": "Ir57 1.93"}, "bader_charges_e": {"Ir57": 0.35, "Ir65": 1.66, "F71": -0.56}, "work_function_eV": 7.0, "d_band_centres_from_the_fermi_level_eV": {"Ir57": -2.64, "Ir65": -1.96}, "dipole_e_Å": -0.76}, {"state": "the surface after the step", "is": "a minimum", "bonded_neighbours_Å": {"Ir57": "9 Ir at 2.68 to 2.71"}, "bader_charges_e": {"Ir57": -0.07}, "work_function_eV": 5.63, "dipole_e_Å": 0.01}, {"state": "the leaving gas", "is": "a molecule of IrF₆", "lengths_Å": {"Ir65–F71": 1.84}, "bonded_neighbours_Å": {"Ir65": "F71 1.84, F66 1.84, F70 1.84, F67 1.84, F69 1.84, F68 1.84", "F71": "Ir65 1.84"}, "bader_charges_e": {"Ir65": 2.8, "F71": -0.47}, "moments_muB": {"molecule": 3.0, "Ir65": 1.72, "F66": 0.21, "F67": 0.21, "F68": 0.21}, "homo_lumo_gap_eV": {"r²SCAN+rVV10": 1.76}}]}, "structures": {"about": "Positions in Å of the reacting groups and the atoms that hold them, with the vacuum along +z. The minima and saddles are r²SCAN+rVV10's. The slab is periodic in its plane, so two bonded atoms may be printed a cell apart.", "the surface before the step": "Ir49 -0.04 6.28 12.61; Ir52 1.31 3.86 12.62; Ir53 2.72 6.33 12.63; Ir56 4.08 3.87 12.62; Ir57 5.46 6.28 12.60; Ir65 1.99 5.07 14.79; F66 1.98 5.09 16.69; F67 1.09 3.32 14.85; F68 2.87 6.85 14.75; F69 0.25 6.07 14.74; F70 3.74 4.07 14.72; F71 5.53 6.27 14.53", "the surface after the step": "Ir49 10.84 6.26 12.57; Ir52 1.36 3.91 12.57; Ir53 2.71 6.26 12.57; Ir56 4.07 3.91 12.57; Ir57 5.42 6.26 12.57"}, "run_times": ["search for an adatom's site with the learned potential PET-MAD and D3(BJ), 2 runs (71 atoms): 496 to 498 s each on 16 vCPUs (Intel Xeon).", "r²SCAN+rVV10 relaxation, with the learned potential PET-MAD choosing the steps, 9 runs (64 to 71 atoms): 105 to 1,865 s each on 16 vCPUs (AMD EPYC, Intel Xeon).", "r²SCAN+rVV10 single point, with a search for lower electronic states, 9 runs (64 to 71 atoms): 862 to 4,458 s each on 16 vCPUs (AMD EPYC, AMD EPYC 9755, Intel Xeon, Intel Xeon Platinum 8488C).", "r²SCAN+rVV10 relaxations of a molecule in the DFT code, from several shapes and spins (7 atoms): 406 s on 8 vCPUs (AMD EPYC).", "search for the step's paths with the learned potential PET-MAD and D3(BJ), 2 runs (71 atoms): 3,459 to 3,802 s each on 16 vCPUs (AMD EPYC).", "starts for a second search with the learned potential PET-MAD and D3(BJ), 2 runs (71 atoms): 243 to 428 s each on 8 vCPUs (AMD EPYC, Intel Xeon).", "searches for saddles and their ends with a learned potential, and not DFT, 2 runs (71 atoms): 89 to 115 s each on one shared H100.", "r²SCAN+rVV10 search for saddles and their ends in the DFT code, with the learned potential PET-MAD choosing the steps, 2 runs (71 atoms): 5,654 to 11,137 s each on 16 vCPUs (AMD EPYC, Intel Xeon).", "search for the lowest product with the learned potential PET-MAD and D3(BJ) (71 atoms): 61 s on 32 vCPUs (AMD EPYC).", "r²SCAN+rVV10 relaxation of a molecule in the DFT code, with the learned potential PET-MAD choosing the steps (7 atoms): 87 s on 8 vCPUs (Intel Xeon).", "r²SCAN+rVV10 single point of a molecule in the DFT code, with a search for lower electronic states (7 atoms): 66 s on 8 vCPUs (AMD EPYC).", "r²SCAN+rVV10 relaxation of a molecule in the DFT code, with the learned potential PET-MAD choosing the steps (7 atoms): 68 s on 16 vCPUs (Intel Xeon).", "r²SCAN+rVV10 single point of a molecule in the DFT code, with a search for lower electronic states (7 atoms): 40 s on 16 vCPUs (AMD EPYC).", "rev-vdW-DF2 single point of a molecule in the DFT code, with a search for lower electronic states (7 atoms): 53 s on 8 vCPUs (AMD EPYC).", "RPBE single point of a molecule in the DFT code, with a search for lower electronic states (7 atoms): 26 s on 8 vCPUs (Intel Xeon).", "rev-vdW-DF2 single point, with a search for lower electronic states, 3 runs (64 to 71 atoms): 301 to 499 s each on 16 vCPUs (AMD EPYC).", "RPBE single point, with a search for lower electronic states, 3 runs (64 to 71 atoms): 318 to 415 s each on 16 vCPUs (AMD EPYC).", "r²SCAN+rVV10 force constants by finite differences in the DFT code, 2 runs (64 to 71 atoms): 248 to 2,834 s each on 16 vCPUs (AMD EPYC).", "r²SCAN+rVV10 force constants by finite differences in the DFT code (7 atoms): 488 s on 8 vCPUs (Intel Xeon)."]}